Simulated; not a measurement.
{"formula": "LaIn", "space_group": "Cmcm", "property": "Bader charges", "method": {"name": "r²SCAN, with Bader's analysis of the density", "program": "our DFT code", "known_error": "In our tests on over 100 crystals, our DFT code's and VASP's mean charges of an element differed by 0.01 e in the median, and by about 0.3 e at most, in perchlorates, where our DFT code's match a calculation with all the electrons."}, "notes": ["Sites are numbered by element in the order of the structure's list, and are given only where an element's atoms differ by 0.05 e or more.", "A Bader charge is not an oxidation state: in a salt it's usually smaller, and in an alloy it also counts how the atoms share the space.", "Our own script averages the atoms' charges, and gives any maximum of the density on a bond between two like atoms of a non-metal or metalloid to those atoms.", "Electrons between the atoms, as in an electride, count as an atom's unless the density has a maximum there."], "caution": "The crystal's structure or ground state is in some doubt; see the notes after the results.", "structure": {"cell": {"a": 9.621, "b": 8.196, "c": 6.112}, "sites": [["La", "8g", 0.1817, 0.3335, 0.25], ["In", "4a", 0, 0, 0], ["In", "4c", 0, 0.6768, 0.25]], "relaxed_in": "r²SCAN", "starting_structure": "a calculated one from the Alexandria database"}, "values": {"mean_charges_e": {"La": 1.1, "In": -1.1}, "charges_of_unlike_sites_e": {"In1": -0.94, "In2": -1.26}, "mean_basin_volumes_Å3": {"La": 27.1, "In": 33.2}}, "ground_state": {"method": "r²SCAN", "program": "our DFT code", "energy_above_hull_meV_per_atom": 26, "magnetic_order": "none"}, "notes_on_the_results": {"notes": ["The remaining notes are on the crystal's structure and ground state.", "The crystal lies 26 meV per atom above another structure of this formula, one from our own calculations in space group I4/mmm.", "Another structure of this formula, one from the Materials Project in space group Pm-3m, lies 7 meV per atom below the crystal."]}, "run_times": {"this_property": ["Our DFT code, r²SCAN single point with Bader charges (8 atoms, 360 k-points): 25 s on 4 vCPUs (Intel Xeon)."]}}